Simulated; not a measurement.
{"formula": "NiPt9Ga2", "space_group": "P4/mmm", "property": "magnetic moments under pressure", "method": {"name": "r²SCAN, from cells of slightly less and more volume with the shape and atoms relaxed, at 0 K", "program": "dft", "known_error": "In our tests of r²SCAN on three strongly magnetic metals, the net moment's fall with pressure was within 12% of the measured one in two of them, but three times too small in YFe₂, and in 29 crystals whose d ln m/d ln V was 1 or more, another meta-GGA found no magnetic order in half, and typically differed by a factor of two in the rest."}, "notes": ["The values leave out spin–orbit coupling.", "The remaining notes are on the crystal's structure and ground state.", "r²SCAN can give a metal moments that are too large, or that the real one lacks, and can choose the wrong order."], "caution": "Some of these results are doubtful; see the notes after them.", "structure": {"cell": {"a": 3.897, "c": 11.654}, "sites": [["Ni", "1a", 0, 0, 0], ["Pt", "1c", 0.5, 0.5, 0], ["Pt", "2e", 0, 0.5, 0.5], ["Pt", "2h", 0.5, 0.5, 0.3321], ["Pt", "4i", 0, 0.5, 0.1639], ["Ga", "2g", 0, 0, 0.3314]], "relaxed_in": "r²SCAN", "starting_structure": "a calculated one from the Alexandria database"}, "values": {"log_moment_slope_with_log_volume": null, "hydrostatic_bulk_modulus_GPa": 232}, "ground_state": {"method": "r²SCAN", "program": "dft", "energy_above_hull_meV_per_atom": 40, "magnetic_order": "antiferromagnetic"}, "notes_on_the_results": {"notes": ["Those differ slightly, which adds to the error of any difference between the runs, and can by itself fail a check.", "With 2% less and more volume (steps of 0.02 in ln V), and the shape and atoms relaxed, in the same magnetic order, the pressure changes by +5.01 and −4.29 GPa, which is a bulk modulus of 232 GPa. Each 1% of volume changes a by 0.32% and c by 0.35%.", "The integral of the spin density's size, which is 0.13 μB per atom, changes by −3.52% when squeezed and by +7.53% when stretched. Those make no single slope, as where the spin state changes. The squeezed side alone gives a d ln m/d ln V of 1.76 and the stretched side 3.76, and neither counts as a result.", "Its elastic constants didn't settle whether the structure is mechanically stable, and these results are for it with its symmetry kept.", "The remaining notes are on the crystal's structure and ground state.", "In its magnetic order, a distortion strains the crystal by up to 0.3% and shifts atoms by up to 0.02 Å, which is averaged out in the structure that is given."]}, "run_times": {"this_property": ["r²SCAN relaxation in a fixed cell, 4 runs (24 atoms, 270 k-points, spin-polarised, 4 steps): 5.9 to 16 min each on 16 vCPUs, summing to 45 min.", "r²SCAN relaxation in a fixed cell, 4 runs (24 atoms, 270 k-points, spin-polarised): from 2.4 min (2 steps) to 4.0 min (4 steps) on 16 vCPUs (Intel Xeon), summing to 12 min.", "Together these used 15 vCPU-hours."]}}